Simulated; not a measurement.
{"series": "Capture at the (-2/-3) level of Mg_Si in β-Si₃N₄, alone and with a neighbouring defect", "what_changes": "the neighbour", "about": "These values are gathered from the members' own records, and the series may have further members that aren't given here. A pair of members is compared in the methods that have both. The methods disagree on it if two put it in opposite orders, each by more than any stated margin, and it's otherwise too close to tell if one is within that margin. Signs are counted likewise. A percentage is null where the mean size is within the margin. Agreement between methods doesn't show that they're right.", "quantities": [{"quantity": "the level above the valence band, in eV", "methods_and_checks": ["DFT, in supercells of 120 to 224 sites, with the screened hybrid HSE06, r²SCAN with 1/ε∞ of exact exchange (DD-r²SCAN), the middle-range hybrid HISS and plain r²SCAN. Each has its own band edges and its own curves, along the line between the two charges' minima. A small v is a vacancy. HSE06's levels passed their lab check, missing 55 measured ones, mostly in Si, Ge and GaN, by 0.13 eV on average (10% of the gap), while HISS's and r²SCAN's failed it. HSE06's differences within a host missed by 0.14 eV, nearly their own mean size, its only three in oxides were about 0.4 eV too shallow, and no gate oxide or silicon nitride was checked."], "members": [{"member": "Mg_Si–v_N", "note": "It lies on site 2 of N's 2 kinds (3 Si at a mean 1.74 Å in the crystal). Its own record has further notes.", "HSE06": 4.84, "DD-r²SCAN": 5.57, "HISS": 5.49, "r²SCAN": 4.32}, {"member": "B_Si–Mg_Si", "note": "Its own record has further notes.", "HSE06": 2.63, "DD-r²SCAN": 3.27, "HISS": 3.2, "r²SCAN": 2.06}, {"member": "Mg_Si–Mg_Si", "note": "Its own record has further notes.", "HSE06": 2.3, "DD-r²SCAN": 2.48, "HISS": 2.57, "r²SCAN": 1.47}, {"member": "Al_Si–Mg_Si", "note": "Its own record has further notes.", "HSE06": 2.58, "DD-r²SCAN": 3.22, "HISS": 3.15, "r²SCAN": 2.02}, {"member": "Mg_Si–Si_N", "note": "It lies on site 2 of N's 2 kinds (3 Si at a mean 1.74 Å in the crystal). Its own record has further notes.", "HSE06": 4.27, "DD-r²SCAN": 4.94, "HISS": 4.91, "r²SCAN": 3.69}, {"member": "Mg_Si–Ti_Si", "note": "Its own record has further notes.", "HSE06": 4.95, "DD-r²SCAN": 5.42, "HISS": 5.23, "r²SCAN": 4.46}], "agreement": {"margin": 0.03, "all methods": {"on_each_member's_sign": {"agree": 6, "disagree": 0}, "on_each_pair's_order": {"agree": 14, "disagree": 1}}, "DD-r²SCAN against HSE06": {"on_each_member's_sign": {"agree": 6, "disagree": 0}, "on_each_pair's_order": {"agree": 14, "disagree": 1}, "mean_difference": 0.555, "mean_absolute_difference_as_percent_of_the_mean_size": 15.4, "mean_absolute_difference_in_changes_between_members_as_percent_of_their_mean_size": 15.5}, "HISS against HSE06": {"on_each_member's_sign": {"agree": 6, "disagree": 0}, "on_each_pair's_order": {"agree": 14, "disagree": 1}, "mean_difference": 0.497, "mean_absolute_difference_as_percent_of_the_mean_size": 13.8, "mean_absolute_difference_in_changes_between_members_as_percent_of_their_mean_size": 13.8}, "r²SCAN against HSE06": {"on_each_member's_sign": {"agree": 6, "disagree": 0}, "on_each_pair's_order": {"agree": 15, "disagree": 0}, "mean_difference": -0.592, "mean_absolute_difference_as_percent_of_the_mean_size": 16.5, "mean_absolute_difference_in_changes_between_members_as_percent_of_their_mean_size": 8.7}}}, {"quantity": "the mean of the two charges' relaxation energies, in eV", "methods_and_checks": ["DFT, in supercells of 120 to 224 sites, with the screened hybrid HSE06, r²SCAN with 1/ε∞ of exact exchange (DD-r²SCAN), the middle-range hybrid HISS and plain r²SCAN. Each has its own band edges and its own curves, along the line between the two charges' minima. A small v is a vacancy. These missed their lab check: 20 in HSE06, mostly in GaN, were too large by 0.17 eV on average (53% of their mean), as an offset and not a factor, though changes within a host were good to 28%."], "members": [{"member": "Mg_Si–v_N", "note": "It lies on site 2 of N's 2 kinds (3 Si at a mean 1.74 Å in the crystal). Its own record has further notes.", "HSE06": 0.8, "DD-r²SCAN": 0.85, "HISS": 0.87}, {"member": "B_Si–Mg_Si", "note": "Its own record has further notes.", "HSE06": 0.89, "DD-r²SCAN": 0.97, "HISS": 1.01}, {"member": "Mg_Si–Mg_Si", "note": "Its own record has further notes.", "HSE06": 2.79, "DD-r²SCAN": 3.0, "HISS": 3.25, "r²SCAN": 2.36}, {"member": "Al_Si–Mg_Si", "note": "Its own record has further notes.", "HSE06": 0.88, "DD-r²SCAN": 0.95, "HISS": 0.98, "r²SCAN": 0.79}, {"member": "Mg_Si–Si_N", "note": "It lies on site 2 of N's 2 kinds (3 Si at a mean 1.74 Å in the crystal). Its own record has further notes.", "HSE06": 1.13, "DD-r²SCAN": 1.18, "HISS": 1.21, "r²SCAN": 1.1}, {"member": "Mg_Si–Ti_Si", "note": "Its own record has further notes.", "HSE06": 0.74, "HISS": 0.82, "r²SCAN": 0.72}]}, {"quantity": "the classical barrier to capturing an electron, in eV, where the level is in the gap and the curves give one under 2.5", "methods_and_checks": ["DFT, in supercells of 120 to 224 sites, with the screened hybrid HSE06, r²SCAN with 1/ε∞ of exact exchange (DD-r²SCAN), the middle-range hybrid HISS and plain r²SCAN. Each has its own band edges and its own curves, along the line between the two charges' minima. A small v is a vacancy. These missed their lab check: half of 16 in HSE06 were 0.12 to 2.3 eV where the measured activation energy is under 0.09, so a high one doesn't show that the real capture is slow."], "members": [{"member": "Mg_Si–v_N", "note": "It lies on site 2 of N's 2 kinds (3 Si at a mean 1.74 Å in the crystal). Its own record has further notes.", "HSE06": 0.0, "DD-r²SCAN": 0.09, "HISS": 0.02, "r²SCAN": 0.0}, {"member": "B_Si–Mg_Si", "note": "Its own record has further notes."}, {"member": "Mg_Si–Mg_Si", "note": "Its own record has further notes. In DD-r²SCAN the carrier moves to other atoms on the way to the conduction band, and the curves follow it.", "HSE06": 0.01, "DD-r²SCAN": 0.03, "HISS": 0.01, "r²SCAN": 0.0}, {"member": "Al_Si–Mg_Si", "note": "Its own record has further notes."}, {"member": "Mg_Si–Si_N", "note": "It lies on site 2 of N's 2 kinds (3 Si at a mean 1.74 Å in the crystal). Its own record has further notes.", "HSE06": 0.05, "r²SCAN": 0.01}, {"member": "Mg_Si–Ti_Si", "note": "Its own record has further notes.", "HSE06": 0.0, "r²SCAN": 0.01}]}, {"quantity": "the classical barrier to capturing a hole, in eV, where the level is in the gap and the curves give one under 2.5", "methods_and_checks": ["DFT, in supercells of 120 to 224 sites, with the screened hybrid HSE06, r²SCAN with 1/ε∞ of exact exchange (DD-r²SCAN), the middle-range hybrid HISS and plain r²SCAN. Each has its own band edges and its own curves, along the line between the two charges' minima. A small v is a vacancy. These missed their lab check: half of 16 in HSE06 were 0.12 to 2.3 eV where the measured activation energy is under 0.09, so a high one doesn't show that the real capture is slow."], "members": [{"member": "Mg_Si–v_N", "note": "It lies on site 2 of N's 2 kinds (3 Si at a mean 1.74 Å in the crystal). Its own record has further notes. HSE06's is over 2.5."}, {"member": "B_Si–Mg_Si", "note": "Its own record has further notes. HSE06's, DD-r²SCAN's, HISS's and r²SCAN's rest on an extended curve."}, {"member": "Mg_Si–Mg_Si", "note": "Its own record has further notes. HSE06's is not found, as the level stops moving."}, {"member": "Al_Si–Mg_Si", "note": "Its own record has further notes. HSE06's, DD-r²SCAN's, HISS's and r²SCAN's rest on an extended curve."}, {"member": "Mg_Si–Si_N", "note": "It lies on site 2 of N's 2 kinds (3 Si at a mean 1.74 Å in the crystal). Its own record has further notes. HSE06's is over 2.5."}, {"member": "Mg_Si–Ti_Si", "note": "Its own record has further notes. HSE06's is over 2.5."}]}]}